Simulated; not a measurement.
{"formula": "MgV4S8", "space_group": "P-1", "property": "refractive index and optical absorption", "method": {"name": "r²SCAN by independent particles, moved to HSE06's gap, without excitons, local fields, phonons or spin–orbit coupling", "program": "dft", "known_error": "We have no test on magnets, and in our tests on 54 other crystals with direct gaps over 1.2 eV, it missed the refractive index measured below the gap by 3% on average."}, "notes": ["HSE06 can open a false gap in a magnetic chalcogenide, pnictide or intermetallic compound of V, Cr, Fe, Co or Ni that is really a metal, or make a real gap far too wide: in one of our tests three times the measured one.", "The onsets share the error of HSE06's gap. In our tests on 44 magnetic insulators of 3d metals, HSE06 missed the measured gap, mostly an edge of absorption, by 0.7 eV on average, and was usually too wide.", "Coordinates of k are in the reciprocal axes of the conventional cell.", "The remaining notes are on the crystal's structure and ground state.", "r²SCAN can choose the wrong magnetic order, or give one to a crystal that really has none."], "caution": "Some of these results are doubtful; see the notes after them.", "structure": {"cell": {"a": 6.712, "b": 6.751, "c": 6.907, "alpha": 102.5, "beta": 105.32, "gamma": 119.77}, "sites": [["Mg", "1a", 0, 0, 0], ["V", "2i", 0.2194, 0.7261, 0.5014], ["V", "2i", 0.2565, 0.2943, 0.5147], ["S", "2i", 0.192, 0.0254, 0.7208], ["S", "2i", 0.2111, 0.5485, 0.7561], ["S", "2i", 0.2924, 0.4737, 0.2612], ["S", "2i", 0.3142, 0.998, 0.3037]], "relaxed_in": "r²SCAN", "starting_structure": "a calculated one from the Alexandria database"}, "values": {"refractive_index_at_long_wavelengths": 3.41, "electronic_permittivity": 11.6, "refractive_index_at_589_nm": 3.7, "refractive_index_at_589_nm_by_polarisation": {"at 51° from c": 2.92, "at 37° from a": 3.95, "at 11° from b": 4.16}, "birefringence_at_long_wavelengths": 0.942, "birefringence_at_589_nm": 1.236, "abbe_number": null, "onset_of_direct_absorption_at_1_per_μm_eV": 1.11, "onset_above_band_gap_eV": 0.14, "onset_of_direct_absorption_at_10_per_μm_eV": 1.6, "direct_absorption_at_589_nm_per_μm": 34, "efficiency_of_an_ideal_solar_cell_0.5_μm_thick_by_direct_absorption_percent": 27.0}, "ground_state": {"method": "r²SCAN", "program": "dft", "energy_above_hull_meV_per_atom": 7, "magnetic_order": "ferromagnetic"}, "notes_on_the_results": {"notes": ["Every transition is moved up by 0.82 eV, which makes the least direct gap 1.11 eV, as in HSE06. The band gap in HSE06 is 0.96 eV, and without a phonon or the flip of a spin nothing is absorbed between the two.", "The transition across r²SCAN's least direct gap, at the zone-boundary point k = (0, 0, 0.5), is weak: its Kane energy 2|p|²/m is 0.20 eV, as a mean over polarisations. The first transition at that point whose mean Kane energy is 1 eV or more lies 1.08 eV higher.", "Some polarisation reaches 1 per μm at 1.11 eV, and at 1.35 eV all of them do, a spread of 0.24 eV. The first polarisation lies at 40° from a and the last at 23° from c, 86° apart.", "Up to 8 eV, the mean ε₂, smoothed by 0.1 eV, has peaks of 11 at 2.1 eV, 9.0 at 3.5 eV and 10 at 5.0 eV.", "Light of 589 nm lies above the direct gap, so the index there is the real part of a complex one, which we haven't tested and which can change fast with the wavelength. The mean index doesn't rise from 656 nm to 486, where it is 3.84 and 2.79, so it has no Abbe number.", "Sunlight (AM1.5G) offers 50.2 mA/cm² above the band gap of 0.96 eV, of which a film 500 nm thick on a mirror, with no reflection at its front, absorbs 43.7 by direct transitions. With only the radiative loss of a perfect absorber with that gap, a film's efficiency would be 27.0%. That is as uncertain as the absorption near the edge.", "The shift exceeds the gap that it corrects, so the strength of the absorption near the edge is uncertain. Where that absorption is strong, the index is uncertain too, even at long wavelengths. In a magnet one shift for all transitions is crude, and those within an ion's own shell, which colour many such crystals, are missing.", "The remaining notes are on the crystal's structure and ground state.", "The crystal's relaxation began in space group C2/m with 13 atoms in the primitive cell, and didn't keep that symmetry.", "Calculated moments can open a gap as narrow as this crystal's in one that is really a metal, as r²SCAN's do in TaSe₂, though a real gap may also be wider."]}, "run_times": {"this_property": ["HSE06 single point with band energies, 2 runs (13 atoms, 3×3×3 k-mesh, bands at 8 k-points, spin-polarised): 43 to 58 s each on 16 vCPUs (AMD EPYC).", "PBEsol+U single point, 6 runs (13 atoms, 3×3×3 k-mesh, spin-polarised): 12 to 18 s each on 4 vCPUs (AMD EPYC), summing to 94 s.", "PBEsol+U search for the lowest filling of the orbitals (13 atoms, 3×3×3 k-mesh, spin-polarised, light settings): 3.4 min on 4 vCPUs (AMD EPYC).", "r²SCAN single point with independent-particle optics (13 atoms, 180 k-points, 90-point k-mesh for the optics, 126 bands, k·p interpolation between the k-points, spin-polarised): 61 s on 16 vCPUs (AMD EPYC).", "r²SCAN single point with independent-particle optics (13 atoms, 180 k-points, 1 k-point for the optics, 36 empty bands, spin-polarised): 41 s on 16 vCPUs (AMD EPYC).", "Together these used 74 vCPU-minutes."]}}